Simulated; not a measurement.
{"film": "amorphous SrTiO₃", "guest": "Ta", "charge": "+1", "method": "Plane-wave PAW DFT in our DFT code, at Γ, in fixed periodic cells with one added atom of the guest. Many starts were proposed by a learned potential, and r²SCAN found every structure here, with a cutoff of 330 eV, coarse grids and a held total spin. Energies are single points at those structures, with a free spin and the program's search for lower electronic states, in r²SCAN, r²SCAN+rVV10 and PBEsol at 570 eV, and in HSE06 and DD-PBE0 at 510 eV. (The cutoffs are smooth, and the program's warnings quote their upper ends, 10% higher.) Another method may prefer another site, spin or path than r²SCAN's. DD-PBE0 is PBE0 with 1/ε∞ of exact exchange, here 0.26. A full shell with a wide gap was tested for a magnetic state only in r²SCAN. There is no spin–orbit coupling, and no thermal or zero-point term. A cell's highest filled and lowest empty Kohn–Sham levels are given where they lie at the guest, shifted for its images, which can put them outside the gap.", "cells": "The film is modelled by 6 periodic cells, with no surface, which were chosen from 8 for a low energy and a wide gap. First the learned potential PET-MAD-S 1.6 quenched them from the melt at a median rate of about 60 K/ps, with springs to keep hot anions from pairing. r²SCAN, in an earlier build of our DFT code, then aged each by keeping whichever of over 100 local disturbances lowered it, and r²SCAN+rVV10 relaxed it to zero stress. This record uses 2 of them.", "check_against_measurements": "This film and charge haven't been checked. In the method's main check, which it missed, singly charged ions' barriers in SiO₂ and As₂Se₃ were about a quarter too low. Six looser comparisons were from 56% too low to 31% too high, and four disputed or doubtful measurements were missed by factors of 2 to 9.", "known_errors": "Cells' barriers scatter by a median 21% of their mean. A missed chain leaves a barrier too high, and a missed site too low. Searched twice as hard from another seed, 11 barriers under 2.8 eV moved by a mean of 7% (37% at worst). Higher ones are usually too high: 11 moved by a mean of 12% (39% at worst), mostly downwards. The RPA, at r²SCAN's structures, differed from 113 full shells' barriers by a mean of 4%, and VASP's r²SCAN from 14 barriers by 1%. In cells four times as large, 9 barriers at charge +1 moved by a mean of 1.4%, and 3 other saddles weren't found again. Real films have rarer and deeper traps, and other defects, than a few small cells do.", "film_alone": {"atoms_in_a_cell": {"O": 63, "Sr": 21, "Ti": 21}, "density_g_per_cm3": 4.22, "r²SCAN_permittivity_at_Γ_as_a_median_of_three_cells": {"static": 15.32, "optical": 3.8}, "gap_at_Γ_eV": {"r²SCAN": 3.57, "r²SCAN+rVV10": 3.56, "PBEsol": 3.17, "HSE06": 4.8, "DD-PBE0": 5.67}}, "definitions": "A cell's barrier is the highest top on the lowest chain of hops found that takes the guest from its lowest site to a site at least 10 Å away, and counts from the lowest site. The search, in r²SCAN, pulled the guest from the low sites in many directions, ran elastic bands between some of them, converged the saddles that mattered, and relaxed to both sides of each. The other methods were run only at the first site and r²SCAN's one or two highest tops, so they can miss their own highest. It's that atom's own barrier, with no field and no other defect. The charge is the whole cell's, and the barrier has no correction for its images. The film's strain energy is that of its atoms as they stand, with the guest taken away, over the untouched film. Its lasting change compares the last site with the first, each emptied and relaxed. Two of the film's atoms count as bonded up to 0.33 Å over their covalent radii's sum, unless both are Si, Ge, B or P and they share two or more N, O or C neighbours. A bond is listed as broken or made only if their distance also changes by over 0.5 Å, and a metal's contacts with metals, Si or Ge aren't listed.", "methods_spread_percent_of_r²SCAN's": 2, "methods_agree_on_the_cells'_order": true, "rates": {"about": "log₁₀ of the rate a second of such a move, from each method's mean barrier, with an assumed prefactor of 10¹³ a second, no field, and the film and the charge unchanged. An error of 0.2 eV is 1.5 powers of ten at 400 °C.", "100 °C": {"r²SCAN": -54.8, "r²SCAN+rVV10": -54.5, "PBEsol": -53.9, "HSE06": -55.3, "DD-PBE0": -55.5, "r²SCAN's_slowest_and_fastest_cells": [-64.3, -45.3]}, "400 °C": {"r²SCAN": -24.6, "r²SCAN+rVV10": -24.4, "PBEsol": -24.1, "HSE06": -24.9, "DD-PBE0": -25.0, "r²SCAN's_slowest_and_fastest_cells": [-29.9, -19.3]}}, "by_cell": {"cell 2": {"search": "155 pulls and 9 bands met 145 sites and 7 converged saddles, in 9,031 force calls, of which the last 5,378 gained little or nothing.", "r²SCAN": {"first_site": {"film's_bonds_changed": {"broken": {"Ti–O": 3, "Sr–O": 6}, "made": {"Sr–O": 4, "Ti–O": 2}}, "neighbours_Å": "O 1.88, O 1.90, O 1.94, O 2.00, O 2.48", "guest's_Bader_charge_e": 2.29, "cell's_moment_μB": 0, "film's_strain_energy_eV": 9.42, "atoms_within_3.6_Å_of_the_guest_xyz": "O 0.18 -1.85 0.25; O 0.48 1.31 1.29; O 1.42 0.37 -1.26; O -1.94 0.04 0.46; O -0.75 2.04 -1.18; Ti -0.22 0.55 -2.65; Ti -2.47 1.19 -1.17; Sr -1.88 -2.23 1.53; O 2.63 -1.69 1.28; Sr 2.21 2.56 -0.05; O -2.02 0.12 -2.80; Sr 2.23 -2.26 -1.38"}, "highest_top": {"distance_from_the_lowest_site_Å": 7.6, "film's_bonds_changed_since_then": {"broken": {"Sr–O": 11, "Ti–O": 1}, "made": {"Sr–O": 11}}, "guest's_Bader_charge_e": 1.35, "cell's_moment_μB": 0.0, "guest's_Hirshfeld_moment_μB": 0.1, "highest_filled_level": {"over_the_film's_valence_edge_eV": 2.22, "share_on_the_guest": 0.39}, "film's_strain_energy_eV": 7.67, "atoms_within_3.6_Å_of_the_guest_xyz": "O 1.29 0.96 -0.91; O -1.90 0.47 0.10; O 0.12 -1.38 1.40; Ti 2.54 -0.76 -0.81; O -0.94 -2.37 -1.10; Ti 0.53 -2.82 -0.22; O 2.91 -0.16 0.92; Sr -1.03 0.58 2.83; Sr -2.52 -0.41 -2.12; Sr -1.32 3.08 -0.49; O -1.13 1.22 -3.12; O 2.24 -0.94 -2.61"}, "hops": [{"top_eV": 2.97, "top_is": "the highest point of a pull or a band, as no saddle converged", "neighbours_at_the_top_Å": "O 1.85, O 1.90, O 1.92, O 2.00, O 2.12", "next_site_eV": 0.27, "guest_moves_Å": 0.4, "film's_largest_move_Å": 1.4}, {"top_eV": 1.84, "neighbours_at_the_top_Å": "O 1.92, O 1.98, O 2.00, O 2.06, O 2.10, Ti 2.56, O 2.64", "next_site_eV": 1.43, "neighbours_there_Å": "O 1.87, O 1.96, O 2.01, O 2.03, O 2.04", "guest_moves_Å": 1.7, "film's_largest_move_Å": 1.2, "lesser_sites_passed": 1}, {"top_eV": 3.46, "neighbours_at_the_top_Å": "O 1.85, O 1.90, O 1.99, O 2.21, Sr 3.35", "next_site_eV": 2.39, "neighbours_there_Å": "O 1.84, O 1.94, O 2.04, O 2.17, O 2.17", "guest_moves_Å": 3.6, "film's_largest_move_Å": 2.2, "lesser_sites_passed": 2}, {"top_eV": 2.99, "neighbours_at_the_top_Å": "O 1.83, O 1.91, O 2.04, O 2.25, O 2.82", "next_site_eV": 1.52, "neighbours_there_Å": "O 1.84, O 1.92, O 2.01, O 2.12, O 2.71", "guest_moves_Å": 2.0, "film's_largest_move_Å": 1.1, "lesser_sites_passed": 2}, {"top_eV": 5.73, "next_site_eV": 4.19, "neighbours_there_Å": "O 1.82, O 2.01, O 2.03, O 2.21, Ti 2.54, O 2.58", "guest_moves_Å": 2.8, "film's_largest_move_Å": 2.9, "lesser_sites_passed": 3}, {"top_eV": 5.34, "top_is": "the highest point of a pull or a band, as no saddle converged", "neighbours_at_the_top_Å": "O 1.85, O 1.91, O 2.08, O 2.14", "next_site_eV": 3.12, "neighbours_there_Å": "O 1.87, O 1.96, O 2.00, O 2.06, Sr 3.34", "guest_moves_Å": 3.0, "film's_largest_move_Å": 1.4, "lesser_sites_passed": 3}], "film's_bonds_changed_at_the_end": {"broken": {"Ti–O": 2, "Sr–O": 8}, "made": {"Sr–O": 8, "Ti–O": 1}}, "lasting_change_in_the_film_eV": -0.28}}}, "doubts": ["Some of these results are doubtful; see the notes after them."], "notes_on_the_results": {"doubts": ["The highest top in cell 1 is the highest point of a pull or a band, as no saddle converged, so it's rough, and more often too high than too low.", "At the lowest site in cell 2, in r²SCAN, r²SCAN+rVV10, PBEsol, HSE06 and DD-PBE0, an electron lies in the film, away from the guest.", "At the lowest site in cell 2, the state in HSE06 and DD-PBE0 has opposite spins on different atoms, but the structure was found without spin."]}, "run_times": ["further relaxations at one charge, in r²SCAN at the searches' cutoff, in our DFT code, 2 runs (106 atoms): 141 to 193 s each on one H100.", "a stretch of the search for hops, in r²SCAN at the searches' cutoff, in our DFT code, 4 runs (106 atoms): 525 to 1,221 s each on one H100.", "searches for saddles and their ends with a learned potential, and not DFT, 4 runs (106 atoms): 323 to 578 s each on one shared H100.", "single points in r²SCAN, with the search for lower states, in our DFT code, 8 runs (105 to 106 atoms): 301 to 3,430 s each on 8 vCPUs (AMD EPYC 9755).", "single points in r²SCAN, then r²SCAN+rVV10, then PBEsol, with the search for lower states, in our DFT code, 5 runs (106 atoms): 624 to 1,241 s each on 8 vCPUs (AMD EPYC 9755).", "single points in HSE06, then DD-PBE0, with the search for lower states, in our DFT code, 5 runs (106 atoms): 69 to 127 s each on one H100.", "relaxations of the film with the guest taken out, in r²SCAN at the searches' cutoff, in our DFT code, 2 runs (105 atoms): 443 to 709 s each on 4 vCPUs (AMD EPYC 9755)."]}